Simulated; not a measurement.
{"formula": "SrGa4", "space_group": "I4/mmm", "property": "Seebeck coefficient against doping and temperature", "of": {"carriers": "holes"}, "method": {"name": "Boltzmann equation at a constant relaxation time, on HSE06's bands with spin–orbit coupling, as our own script fitted them to its levels and r²SCAN's", "program": "The DFT code and BoltzTraP2 26.3.1", "known_error": "In our tests on five undoped semimetals at 300 K, it had the wrong sign in two, and missed the measured coefficients by 8 to 79 μV/K, while it gave another, Fe₂VAl, a false gap of about 1 eV. In later tests with the DFT code on ScAs and WSi₂, whose bands overlap by over 1 eV, it had the right signs, and missed their small coefficients by up to 7 μV/K. Our only test on a doped crystal whose bands overlap by over 0.1 eV in r²SCAN was Cu₃SbSe₄, which is really a semiconductor, and there it missed measured coefficients by up to 370 μV/K."}, "notes": ["Each mass is that of one parabolic band with as many holes and the same conductivity or Seebeck coefficient. Those are of the holes alone, and count the undoped crystal's own among them.", "The values without an axis are for grains of all orientations side by side.", "While one sign of carrier conducts, the coefficient depends on how the relaxation time changes with energy, and not on its length. The second set of values has scattering in proportion to the density of states, which in doped crystals missed measurements by more, nearly always falling short, and sometimes had the wrong sign. Among undoped semimetals it had the measured sign in CoSi, NbP, NbAs, TaAs and ScAs, but on r²SCAN's bands not in Fe₂VAl.", "Doping only moves the Fermi level in the static crystal's bands, which is crude at 10²¹ per cm³. Phonon drag and polarons are left out, and whether the crystal can be so doped or so heated isn't calculated."], "caution": "Some of these results are doubtful; see the notes after them.", "values": {"seebeck_coefficient_microvolt_per_K": null}, "structure": {"cell": {"a": 4.432, "c": 10.676}, "sites": [["Sr", "2a", 0, 0, 0], ["Ga", "4d", 0, 0.5, 0.25], ["Ga", "4e", 0, 0, 0.3823]], "relaxed_in": "r²SCAN", "starting_structure": "a measured one from the Crystallography Open Database"}, "ground_state": {"method": "r²SCAN", "program": "dft", "energy_above_hull_meV_per_atom": 0, "magnetic_order": "none"}, "notes_on_the_results": {"notes": ["The interpolation misses further points by about 33 meV, which is more than our check allows. So the figures are only a guide, and aren't counted as this crystal's values.", "The bands are r²SCAN's, corrected by a fit to HSE06's own levels at 81 k-points. Near the edges the fit misses a point that is left out of it by about 28 meV, on average.", "The bands have an overlap of 1.28 eV, against an overlap of 1.25 eV in r²SCAN with spin–orbit coupling. A narrow gap or an overlap can change much with the method, and these results with it.", "Within 0.3 eV of their top, the valence bands have maxima at a point near k = (0.08, 0.08, 0.92) (8 valleys) and at a point near k = (0, 0, 0.56) (2 valleys, 0.09 eV lower). Here k is in the reciprocal axes of the conventional cell. Valleys with a barrier of under 15 meV between them count as one.", "BoltzTraP2 interpolated the bands from 802 k-points that symmetry leaves distinct, and misses further points in and around the overlap by about 33 meV.", "If the real crystal has a gap, even HSE06 may leave it too narrow or closed, since the structure was relaxed without one, which can move the bonds that set it.", "The undoped crystal's own electrons and holes change the coefficient by 10 μV/K or more up to 10²¹ per cm³ at 300 K, up to 10²¹ at 600 K and up to 10²¹ at 900 K, and the second set's often at heavier doping and lower temperature too. Those values, of which some even have their sign reversed, hang on the overlap, and on giving electrons and holes the same relaxation time.", "The undoped values hang on the overlap, and the coefficient above all on the assumption that electrons and holes have the same relaxation time. At 600 K the two sets disagree even in its sign, so the bands alone don't settle it.", "The highest power factor is sought among the dopings of 10¹⁷ to 10²¹ per cm³ that give the coefficient the carriers' own sign, and leave the Fermi level within 0.5 eV of the overlap. At 900 K it is still rising at one of those limits. At 300, 600 and 900 K its coefficient is under 100 μV/K in size, so the carriers' own conduction of heat would leave a poor thermoelectric."]}, "run_times": {"this_property": ["r²SCAN+SOC single point with band energies, 10 runs (5 atoms, 512 k-points): from 7 s (bands at 18 k-points) to 16 s (bands at 132 k-points) on 16 vCPUs (AMD EPYC), summing to 2.2 min.", "Gaussian-process model of a hybrid's correction to the bands, 5 runs: 1 to 2 s each on 4 vCPUs (AMD EPYC), summing to 9 s.", "HSE06+SOC single point with band energies, 4 runs (5 atoms, 75 k-points, light settings): from 4.6 min (bands at 16 k-points) to 6.8 min (bands at 21 k-points) on 16 vCPUs (AMD EPYC), summing to 21 min.", "BoltzTraP2, band interpolation and Boltzmann transport (5 atoms, 6 bands, 802 irreducible k-points): 32 s on 4 vCPUs (AMD EPYC).", "BoltzTraP2, band interpolation and search for valleys (5 atoms, 6 bands, 802 irreducible k-points): 27 s on 4 vCPUs (AMD EPYC).", "Together these used 6.2 vCPU-hours."]}}